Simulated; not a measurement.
{"formula": "Eu2O2(SO4)", "space_group": "C2/c", "property": "relaxed structure and ground state", "method": {"name": "B3LYP", "program": "dft", "in_general": "The crystal is relaxed with density functional theory in a plane-wave PAW code, using B3LYP, a hybrid functional that was fitted to molecules, with a fifth of exact exchange, with spin. DFT starts from a learned potential's guess (PET-MAD or PET-OMat) where that lies near the starting structure, and from the starting structure too where the guess goes far. A few collinear magnetic orders are tried wherever a moment survives, and the relaxation keeps the starting symmetry unless such an order lowers it. All this is at 0 K, for perfectly ordered crystals, without zero-point energy, spin–orbit coupling, a Hubbard U or long-range dispersion forces. Here r²SCAN relaxes each crystal first and searches its magnetic orders. B3LYP then relaxes it again on a coarser k-mesh, and its energy is corrected to the usual mesh by the change that r²SCAN shows between the two. In HSE06, where we tested it, that leaves an error of about 2 meV per atom in an insulator, and up to 20 in a metal. Where both functionals give a crystal no moments and a gap of over 0.15 eV, and r²SCAN shows that the coarser mesh displaces its structure, that is corrected in the same way."}, "notes": ["Eu's 4f electrons are in the valence. Functionals often place such levels poorly, and we haven't tested B3LYP on them."], "caution": "Some of these results are doubtful; see the notes after them.", "structure": {"cell": {"a": 13.974, "b": 4.217, "c": 8.19, "beta": 107.48}, "sites": [["Eu", "8f", 0.1695, 0.0069, 0.0838], ["S", "4e", 0, 0.4448, 0.25], ["O", "8f", 0.0003, 0.2367, 0.3967], ["O", "8f", 0.0911, 0.3591, 0.7961], ["O", "8f", 0.2466, 0.4835, 0.6235]], "relaxed_in": "B3LYP", "starting_structure": "a measured one from the Crystallography Open Database", "before_relaxation": {"space_group": "C2/c", "cell": {"a": 13.67, "b": 4.193, "c": 8.139, "beta": 107.46}, "sites": [["Eu", "8f", 0.1698, 0.0046, 0.0847], ["S", "4e", 0, 0.4598, 0.25], ["O", "8f", 0.0003, 0.2309, 0.3951], ["O", "8f", 0.0925, 0.3553, 0.7958], ["O", "8f", 0.2461, 0.4889, 0.6237]]}}, "values": {"volume_Å3_per_atom": 12.79, "density_g_per_cm3": 6.23, "formation_energy_eV_per_atom": -2.482, "band_gap_eV": 2.82, "least_direct_gap_eV": 2.82, "magnetic_order": "ferromagnetic", "net_spin_moment_μB_per_formula_unit": 12.0, "largest_atomic_spin_moment_μB": 5.89}, "measured": ["Measured at an unlisted temperature: a = 13.670 Å, b = 4.193 Å, c = 8.139 Å and β = 107.46° (Zeitschrift für anorganische und allgemeine Chemie 628, 2171, 2002; COD 1531329). The relaxed volume is 3.4% larger. In the measured cell, the relaxed fractional coordinates put every atom within 0.07 Å of its measured place."], "notes_on_the_results": {"notes": ["Relaxed Eu₂O₂(SO₄): space group C2/c, 18 atoms in the primitive cell, 12.79 Å³ per atom, 6.23 g/cm³", "Neighbours: Eu has 8 O at 2.31 to 2.78 Å [1 more O at 3.24 Å]. S has 4 O (2 at 1.47 and 2 at 1.49 Å). O1 has 1 S at 1.49 Å and 2 Eu at 2.61 Å. O2 has 1 S at 1.47 Å and 2 Eu at 2.72 and 2.78 Å. O3 has 4 Eu at 2.31 to 2.38 Å. The shortest Eu–Eu distance is 3.61 Å.", "Formation energy: −2.482 eV per atom, from distorted bcc Eu (space group Cmme, antiferromagnetic in the lowest state that our search found in B3LYP), orthorhombic S₈ (space group Fddd) and O₂ molecules.", "A moment of about 6 μB marks Eu as trivalent, or nearly so. The real trivalent ion has no moment in its ground state, since its orbital moment, which is left out here, cancels its spin. Functionals also tend to put its one empty majority-spin 4f level too low, which can make a gap far too narrow.", "Magnetism: ferromagnetic, with a net moment of 12.00 μB per formula unit (μ₀M = 1.215 T). The moments within atomic spheres, whose radii are about 0.4 of each atom's shortest bond and so grow with it, are Eu 5.89, O3 −0.05 μB. r²SCAN's lowest order has no gap, so the orders were also searched in r²SCAN with a U, and its best with opposed spins was then relaxed in B3LYP, as were parallel spins. In B3LYP it lies 0.4 meV per Eu below them, which is too little to rank them. In r²SCAN itself, the best order with opposed spins lies 0.3 meV per Eu above parallel spins.", "B3LYP began from r²SCAN's result, and ran on a coarser k-mesh. r²SCAN makes this crystal a metal, unlike B3LYP, so it can't correct the energy for that mesh, which may leave it off by a few meV per atom.", "r²SCAN had relaxed the crystal to 12.44 Å³ per atom.", "The first relaxation, in r²SCAN, ended with no gap, so B3LYP was also started from the starting structure. That start ended within 4 meV per atom of the first, which is too near to rank them on these k-meshes. The first one's result is given.", "Band gap (B3LYP): 2.82 eV, direct, at the zone-boundary point k = (1, 0, 0). Both edges belong to the majority spin. The valence bands are as high at Γ, to within 0.01 eV. Here k is in the reciprocal axes of the conventional cell. On this structure r²SCAN has no gap."], "on_the_method": {"caveats": ["A moment of about 6 μB marks Eu as trivalent, or nearly so. The real trivalent ion has no moment in its ground state, since its orbital moment, which is left out here, cancels its spin. Functionals also tend to put its one empty majority-spin 4f level too low, which can make a gap far too narrow."]}}, "run_times": {"this_calculation": ["r²SCAN single point, 4 runs (18 atoms, spin-polarised): from 11 s (36 k-points) to 47 s (60 k-points) on 4 vCPUs, summing to 1.8 min.", "r²SCAN single point, 42 runs (spin-polarised): from 7 s (18 atoms, 108 k-points, light settings) to 5.7 min (36 atoms, 210 k-points) on 16 vCPUs, summing to 30 min.", "r²SCAN relaxation (18 atoms, 200 k-points, spin-polarised, 6 steps): 21 s on 16 vCPUs (AMD EPYC).", "r²SCAN+U single point, 18 runs (18 atoms, spin-polarised): from 6 s (24 k-points, light settings) to 59 s (60 k-points) on 4 vCPUs, summing to 7.3 min.", "r²SCAN+U single point, 18 runs (spin-polarised): from 7 s (36 atoms, 18 k-points, light settings) to 2.1 min (18 atoms, 240 k-points) on 16 vCPUs, summing to 8.0 min.", "r²SCAN+U search for the lowest filling of the orbitals, 4 runs (18 atoms, 16 k-points, spin-polarised, light settings): 8 s to 4.0 min each on 4 vCPUs, summing to 5.6 min.", "B3LYP single point, 3 runs (18 atoms, spin-polarised): from 47 s (36 k-points) to 2.7 min (80 k-points) on 16 vCPUs, summing to 6.0 min.", "B3LYP single point, 4 runs (36 atoms, 18 k-points, spin-polarised): 41 s to 3.2 min each on 32 vCPUs, summing to 5.7 min.", "PBEsol+U single point, 12 runs (spin-polarised): from 6 s (18 atoms, 16 k-points) to 72 s (36 atoms, 8 k-points) on 4 vCPUs, summing to 4.5 min.", "PBEsol+U search for the lowest filling of the orbitals, 6 runs (spin-polarised, light settings): from 55 s (18 atoms, 16 k-points) to 11 min (36 atoms, 8 k-points) on 4 vCPUs, summing to 30 min.", "B3LYP single point, 2 runs (18 atoms, 36 k-points, spin-polarised): 7.4 to 12 min each on 16 vCPUs (Intel Xeon).", "B3LYP single point, 4 runs (36 atoms, 18 k-points, spin-polarised): 10 to 19 min each on 32 vCPUs, summing to 55 min.", "B3LYP relaxation, 4 runs (36 atoms, 18 k-points, spin-polarised): from 1.9 min (6 steps) to 4.4 min (7 steps) on 32 vCPUs (AMD EPYC), summing to 13 min.", "B3LYP relaxation, 2 runs (18 atoms, 36 k-points, spin-polarised): 5.0 min (7 steps) and 6.1 min (6 steps) on 16 vCPUs (Intel Xeon).", "r²SCAN single point with band energies, 3 runs (18 atoms, 432 k-points, spin-polarised): from 32 s (bands at 10 k-points) to 85 s (bands at 30 k-points) on 16 vCPUs (Intel Xeon), summing to 3.4 min.", "B3LYP single point with band energies (18 atoms, 80 k-points, bands at 1 k-point, spin-polarised): 3.9 min on 16 vCPUs (Intel Xeon).", "Together these used 65 vCPU-hours."]}}